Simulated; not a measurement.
{"formula": "HgMnI2", "space_group": "R-3m", "property": "orbital make-up of the electronic states", "method": {"name": "r²SCAN+U+rVV10 (U = 1.7 eV on Mn), with Löwdin's projections of the states", "program": "our DFT code", "known_error": "In our tests on eleven compounds of Cr to Ni, VASP's U, which acts on other orbitals than our DFT code's, gave the d states 1 to 9 points more of the valence edge, in one made the lowest empty state another band's, and moved the d states' centre up by up to 0.4 eV and the anion's p down by up to 0.6 in the five where those were compared, while another choice of orbitals often changes a share by 10 to 60% of itself."}, "notes": ["Our DFT code projects the states on free atoms' orbitals, made orthogonal by Löwdin's method, and our own script averages over energy, so counts and shares are approximate.", "A shell's centre is the mean energy of the middle 80% of its filled states, over all its element's atoms, and its marks are the means around their 10% and 90% points. Its count includes its share of the bonds, so a formally empty shell has one too.", "Energies are from the valence-band top, and states are counted down to −12 eV, or −17 for Hg 5d and I 5p. A shell may have gaps between its marks, so its centre is a mean and needn't be a level. Weight in a distant band can pull a mark far out, and the centre too.", "The U lowers the filled states of the shell that it acts on and raises the empty ones, so these figures depend on its size.", "The shares of the highest filled and the lowest empty state are means over any states that are degenerate with them. Those within 0.3 eV can differ, since a flatter band nearby can outweigh that state.", "These states are calculated without spin–orbit coupling, which would split Hg 5d and I 5p.", "The remaining notes are on the crystal's structure and ground state.", "In our tests on five chlorides and bromides, the gap in r²SCAN with a U was up to 1.5 eV too narrow.", "With spin–orbit coupling a gap in r²SCAN+U+rVV10 is usually too narrow, so it needn't be nearer the real one than the gap without.", "r²SCAN+U+rVV10 can choose the wrong magnetic order, or give one to a crystal that really has none."], "caution": "Some of these results are doubtful; see the notes after them.", "values": {"filled_shells": {"Hg 5d": {"electrons_per_atom": 10.0, "centre_eV": -4.34, "lower_mark_eV": -4.5, "upper_mark_eV": -4.2}, "Mn 3d": {"electrons_per_atom": 5.2, "centre_eV": -4.08, "lower_mark_eV": -4.7, "upper_mark_eV": -2.1}, "I 5p": {"electrons_per_atom": 5.5, "centre_eV": -2.3, "lower_mark_eV": -4.2, "upper_mark_eV": -0.6}}, "shares_within_0.3_eV_of_the_valence_band_top_percent": {"I 5p": 38, "Mn 3d": 5, "the rest": 56}, "shares_within_0.3_eV_of_the_conduction_band_bottom_percent": {"Mn 3d": 83, "I 5p": 1, "the rest": 16}, "shares_of_the_highest_filled_state_percent": {"I 5p": 16, "Mn 3d": 4, "the rest": 80}, "shares_of_the_lowest_empty_state_percent": {"Mn 3d": 80, "I 5p": 1, "the rest": 19}}, "structure": {"cell": {"a": 4.092, "c": 28.787}, "sites": [["Hg", "3a", 0, 0, 0], ["Mn", "3b", 0, 0, 0.5], ["I", "6c", 0, 0, 0.2254]], "relaxed_in": "r²SCAN+U+rVV10 (U = 1.7 eV on Mn)", "starting_structure": "a calculated one from the Alexandria database"}, "ground_state": {"method": "r²SCAN+U+rVV10", "program": "our DFT code", "energy_above_hull_meV_per_atom": 82, "magnetic_order": "antiferromagnetic"}, "notes_on_the_results": {"notes": ["The rest of the states lies in shells that aren't named, such as most elements' outer s, or in no orbital, as between the atoms. At the valence-band top it is so large that the named shells are a poor description. Most metals' empty p shells aren't projected on, so their neighbours' counts and shares take in part of that weight.", "The remaining notes are on the crystal's structure and ground state.", "The crystal's strongest bonds, judged by their lengths, formed layers before its relaxation, and now form a three-dimensional network."]}, "run_times": {"this_property": ["Our DFT code, r²SCAN+U+rVV10 single point with density of states (8 atoms, 7×7×7 k-mesh, 16×16×16 k-mesh for the density of states, spin-polarised): 98 s on 16 vCPUs (Intel Xeon)."]}}